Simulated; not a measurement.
{"formula": "MnFe2B4", "space_group": "Immm", "property": "surface energy and work function", "of": {"face": "(0 1 1)", "termination": "half a plane of Mn, with B at 0.41 Å beneath it as cut"}, "method": {"name": "r²SCAN on a slab", "program": "dft", "known_error": "In our r²SCAN tests on four faces of Fe and Ni, work functions were 0.25 to 1.0 eV too low, and Fe's mean surface energy matched measurement; other magnets' are untested."}, "notes": ["The slab was started in the crystal's magnetic order, and no other was tried at the face.", "The surface stress is rough: in our test on one face of a metal, it went from 0.8 to 1.9 N/m with the mesh and the thickness.", "The moments are sizes, for each element's outermost atoms, however deep those lie. Each is within a sphere whose radius is about 0.4 of its atom's shortest bond, so a change in that bond at the face changes the value by that alone.", "The cut leaves half of one plane on each side, and a face that ends in a whole plane can have very different values.", "The slab is bare and stoichiometric. A learned potential (PET-OMat) chose its cut and starting positions, from which r²SCAN relaxed it. A reconstruction may have been missed, and no other thickness was tried.", "The remaining notes are on the crystal's structure and ground state.", "r²SCAN puts the magnetic metals Cr, Fe and Co too low in energy beside many of their compounds, so one that has been made can seem unstable, most of all where that element is among its competing phases.", "r²SCAN can give a metal moments that are too large, or that the real one lacks, and can choose the wrong order."], "caution": "The crystal's structure or ground state is in some doubt; see the notes after the results.", "values": {"surface_energy_J_per_m2": 2.93, "work_function_eV": 4.4, "tensile_surface_stress_averaged_over_directions_N_per_m": 2.4, "outer_atoms_move_out_from_slab_middle_A": {"Mn": -0.16}, "moment_within_spheres_of_topmost_atoms_μB": {"Mn": 3.1, "Fe": 2.16}, "their_moment_within_spheres_in_the_crystal_μB": {"Mn": 2.41, "Fe": 2.06}}, "structure": {"cell": {"a": 2.916, "b": 2.962, "c": 12.841}, "sites": [["Mn", "2a", 0, 0, 0], ["Fe", "4j", 0.5, 0, 0.3146], ["B", "4i", 0, 0, 0.4327], ["B", "4j", 0.5, 0, 0.1422]], "relaxed_in": "r²SCAN", "starting_structure": "a calculated one from the Alexandria database", "slab": {"atoms": 56, "thickness_A": 11.5, "surface_cell": {"a": 5.83, "b": 6.74, "gamma": 77.8}}}, "ground_state": {"method": "r²SCAN", "program": "dft", "energy_above_hull_meV_per_atom": 31, "magnetic_order": "antiferromagnetic"}, "notes_on_the_results": {"notes": ["The cut breaks 31.2 Mn–B (2.25 to 2.34 Å), 20.8 Fe–B (2.14 to 2.16 Å), 10.4 B–B (1.77 Å), 10.4 Fe–Fe (2.63 to 2.70 Å), 10.4 Mn–Fe (2.80 Å) and 10.4 Mn–Mn (2.92 to 2.96 Å) bonds per nm², for the two new faces together.", "Another cut of this face gives 2.99 J/m², as the mean of its two sides.", "The remaining notes are on the crystal's structure and ground state.", "In its magnetic order, a distortion strains the crystal by up to 0.3% and shifts atoms by up to 0.03 Å, which is averaged out in the structure that is given."]}, "run_times": {"this_property": ["The learned potential PET-OMat, first guess at the structure, which DFT may not use (14 atoms): 10 s on 4 vCPUs (AMD EPYC).", "The learned potential PET-OMat, screening and relaxations of candidate slabs, 4 runs: from 60 s (at most 96 atoms, 1 face) to 2.9 min (at most 96 atoms, 11 faces) on 16 vCPUs (AMD EPYC), summing to 7.5 min.", "r²SCAN relaxation in a fixed cell (84 atoms, 25 k-points, spin-polarised, cell with vacuum, 6 steps): 2.4 min on 16 vCPUs (Intel Xeon).", "r²SCAN single point, 2 runs (spin-polarised): 68 s (14 atoms, 1,617 k-points) and 3.6 min (84 atoms, 49 k-points, cell with vacuum) on 16 vCPUs.", "r²SCAN relaxation in a fixed cell, 3 runs (spin-polarised, cell with vacuum): from 36 s (28 atoms, 91 k-points, 5 steps) to 4.9 min (56 atoms, 42 k-points, 9 steps) on 16 vCPUs, summing to 7.2 min.", "r²SCAN single point, 5 runs (spin-polarised): from 35 s (28 atoms, 190 k-points, cell with vacuum) to 11 min (56 atoms, 90 k-points, cell with vacuum) on 16 vCPUs, summing to 20 min.", "Together these used 11 vCPU-hours.", "These runs were for 4 cuts of its faces together."]}}